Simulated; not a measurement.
{"formula": "La2V2N5", "space_group": "P1", "property": "effective masses", "method": {"name": "r²SCAN without spin–orbit coupling or phonons, as the bare bands' conductivity masses, averaged over each edge's carriers at 300 K", "program": "The DFT code and BoltzTraP2 26.3.1", "known_error": "We have no test on magnets or on bands as narrow as its holes', whose masses depend strongly on the functional, and whose real carriers often hop as small polarons."}, "notes": ["A carrier's mass is the harmonic mean over directions.", "The distance to the next band is the least at one k-point, among the states within 0.1 eV of the edge.", "The moments are held in their order, which a real crystal may have lost at 300 K. Another order, even of nearly the same energy, can halve or double a heavy mass.", "The remaining notes are on the crystal's structure and ground state.", "r²SCAN can choose the wrong magnetic order, or give one to a crystal that really has none."], "caution": "Some of these results are doubtful; see the notes after them.", "values": {"electron_mass_mₑ": 2.5, "electron_masses_by_direction_mₑ": {"at 2° from a": 1.1, "at 2° from the normal to the ac plane": 5.0, "at 19° from c": 10}, "electron_density_of_states_mass_mₑ": 3.6, "effective_density_of_conduction_states_at_300_K_per_cm3": 1.7e+20, "distance_to_the_next_conduction_band_of_its_spin_eV": 0.01, "hole_mass_mₑ": 9.8, "hole_masses_by_direction_mₑ": {"at 21° from [10−1]": 6.1, "at 5° from [111]": 12, "at 25° from [1−11]": 17}, "hole_density_of_states_mass_mₑ": 9.1, "effective_density_of_valence_states_at_300_K_per_cm3": 6.9e+20, "distance_to_the_next_valence_band_of_its_spin_eV": 0.01}, "structure": {"cell": {"a": 5.506, "b": 5.745, "c": 8.791, "alpha": 108.98, "beta": 108.02, "gamma": 90.02}, "sites": [["La", "1a", 0, 0, 0], ["La", "1a", 0.2299, 0.2492, 0.4429], ["La", "1a", 0.4988, 0.5353, 0], ["La", "1a", 0.7309, 0.7268, 0.4437], ["V", "1a", 0.1432, 0.6409, 0.2475], ["V", "1a", 0.3271, 0.9493, 0.713], ["V", "1a", 0.6419, 0.1395, 0.2443], ["V", "1a", 0.8258, 0.2979, 0.7108], ["N", "1a", 0.0092, 0.0342, 0.7201], ["N", "1a", 0.2495, 0.7204, 0.4956], ["N", "1a", 0.3283, 0.3775, 0.2047], ["N", "1a", 0.3564, 0.8886, 0.2324], ["N", "1a", 0.4766, 0.8878, 0.8967], ["N", "1a", 0.5085, 0.2217, 0.7204], ["N", "1a", 0.7471, 0.3067, 0.4933], ["N", "1a", 0.8292, 0.3627, 0.2051], ["N", "1a", 0.8575, 0.8769, 0.2327], ["N", "1a", 0.9768, 0.5462, 0.8903]], "relaxed_in": "r²SCAN", "starting_structure": "a calculated one from the Alexandria database"}, "ground_state": {"method": "r²SCAN", "program": "dft", "energy_above_hull_meV_per_atom": 11, "magnetic_order": "antiferromagnetic", "kind_of_order_is_decided_in_this_method": false}, "notes_on_the_results": {"notes": ["HSE06 puts a band edge in another valley, so the masses may differ from these.", "The gap of these bands, 0.43 eV, is well under HSE06's, 1.46, but HSE06 can overstate the gaps of such compounds, so either may be the nearer.", "The real crystal may be a metal, without these band edges.", "The magnetic cell is twice as large as the crystal's primitive cell. That folds the bands, so the next band can be the same one, brought from another wavevector.", "The remaining notes are on the crystal's structure and ground state.", "The crystal's structure is within 0.1 Å of space group Cc.", "The crystal's relaxation began in space group Ima2 with 18 atoms in the primitive cell, and didn't keep that symmetry.", "The magnetic order is undecided, since the states that were compared may fill their orbitals differently.", "The pattern of the opposed spins is in doubt, since the order that was lowest in rougher runs seems to lack a change of structure by which the ground state gained.", "Against the structure on which the magnetic orders were first compared, the lowest one's relaxation strains the crystal by up to 2.0% and shifts atoms by up to 0.30 Å.", "An earlier run with moments ended about 10 meV per atom below the ground state that is given, in a state of the electrons that the final runs didn't find again. So the crystal's energy is probably too high by about that, and the differences between its magnetic orders are in doubt.", "Without a U, the gap in r²SCAN of a compound with moments on an open d shell can be several times too narrow."]}, "run_times": {"this_property": ["r²SCAN single point with band energies, 6 runs (36 atoms, 240 k-points, spin-polarised): from 2.3 min (bands at 1 k-point) to 6.7 min (bands at 320 k-points) on 16 vCPUs (AMD EPYC), summing to 29 min.", "BoltzTraP2, band interpolation and Boltzmann transport (36 atoms, 20 bands, 554 irreducible k-points): 9 s on 4 vCPUs (AMD EPYC).", "Together these used 7.6 vCPU-hours."]}}